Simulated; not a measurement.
{"formula": "LiBa2ReN4", "space_group": "P2_1/m", "property": "band gap", "method": {"name": "HSE06, without phonons or spin–orbit coupling, but for the values that name the coupling", "program": "dft", "known_error": "In our tests on 150 semiconductors to which it gave 1 to 4 eV, HSE06 missed the measured gap by 0.3 eV on average, and was up to about 1 eV too narrow in ionic ones."}, "notes": ["The change that spin–orbit coupling makes to the gap is from HSE06 made self-consistent with it."], "structure": {"cell": {"a": 6.54, "b": 6.002, "c": 7.485, "beta": 109.71}, "sites": [["Li", "2e", 0.15, 0.25, 0.3644], ["Ba", "2e", 0.6912, 0.25, 0.4217], ["Ba", "2e", 0.7647, 0.25, 0.946], ["Re", "2e", 0.2073, 0.25, 0.7861], ["N", "2e", 0.3727, 0.25, 0.0337], ["N", "2e", 0.3793, 0.25, 0.6343], ["N", "4f", 0.032, 0.0077, 0.7347]], "relaxed_in": "r²SCAN", "starting_structure": "a calculated one from the Materials Project"}, "values": {"band_gap_eV": 2.83, "gap_type": "direct", "valence_top_at": "Γ", "conduction_bottom_at": "Γ", "least_direct_gap_eV": 2.83, "band_gap_with_spin_orbit_eV": 2.83, "least_direct_gap_with_spin_orbit_eV": 2.83}, "ground_state": {"method": "r²SCAN", "program": "dft", "energy_above_hull_meV_per_atom": 0, "band_gap_eV": 2.19, "band_gap_with_spin_orbit_eV": 2.19, "magnetic_order": "none"}, "run_times": {"this_property": ["HSE06 single point with band energies, 2 runs (16 atoms): 14 s (18 k-points, bands at 1 k-point) and 27 s (36 k-points, bands at 7 k-points) on 16 vCPUs (AMD EPYC).", "HSE06+SOC single point with band energies (16 atoms, 18 k-points, bands at 1 k-point): 97 s on 16 vCPUs (AMD EPYC).", "Together these used 37 vCPU-minutes."]}}